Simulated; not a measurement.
{"formula": "Mg4Te3Se", "space_group": "P-4m2", "property": "lattice thermal conductivity", "of": {"temperature_K": 600}, "method": {"name": "the phonons' Boltzmann equation with three-phonon, four-phonon and isotope scattering, and wave-like tunnelling between branches, on forces from r²SCAN+rVV10", "program": "The DFT code, phono3py 4.13 and FourPhonon 1.3, with our own scripts for the force constants", "known_error": "In our tests near 300 K, some in PBEsol, crystals that were too anharmonic for this method or had imaginary modes came out at 0.3 to 4 times the measured value."}, "notes": ["Te and Se are ordered here on sites with like surroundings, over which a real sample may mix them at random. The conductivity is the ordered model's. Scattering by disorder is left out, so the disordered alloy's may be several times lower, above all where it mixes unlike masses.", "An element's sites are numbered in the order in which the structure lists them.", "Wavevectors q are in the reciprocal axes of the conventional cell.", "The values leave out spin–orbit coupling.", "The remaining notes are on the crystal's structure and ground state.", "The gap in r²SCAN+rVV10 is typically 20 to 30% too narrow, by our tests.", "With spin–orbit coupling a gap in r²SCAN+rVV10 is usually too narrow, so it needn't be nearer the real one than the gap without."], "caution": "Some of these results are doubtful; see the notes after them.", "structure": {"cell": {"a": 4.476, "c": 12.533}, "sites": [["Mg", "2g", 0, 0.5, 0.1314], ["Mg", "2g", 0, 0.5, 0.6074], ["Te", "1a", 0, 0, 0], ["Te", "2f", 0.5, 0.5, 0.2623], ["Se", "1d", 0, 0, 0.5]], "relaxed_in": "r²SCAN+rVV10", "starting_structure": "a calculated one from the Materials Project"}, "values": {"conductivity_W_per_m_K": null}, "ground_state": {"method": "r²SCAN+rVV10", "program": "dft", "energy_above_hull_meV_per_atom": 19, "magnetic_order": "none"}, "notes_on_the_results": {"notes": ["The conductivity isn't settled, since in displacements as large as thermal motion's at 600 K the cubic forces are 31.0% of the harmonic ones, and we trust force constants of the lattice at rest only up to 30%. Its phonons' widths are on average 2.4% of their frequencies. The fitted force constants give no imaginary phonon.", "The solution itself came to 4.33 W/(m K), as a mean over directions. That and the figures below may be far off, and count as no values. In our tests, crystals that were too anharmonic mostly came out at 0.4 to 0.9 times their measured conductivities, but CuI at 4 times. The force constants were fitted to the forces in 140 randomly displaced supercells, with Born charges found by perturbation theory with r²SCAN.", "By direction, the solution came to 4.61 W/(m K) in the plane of a and b, and 3.75 along c.", "The heat capacity is 1.30 MJ/(m³ K). In displacements as large as classical thermal motion's, the cubic forces are 31% of the harmonic ones. The strongest bonds set that figure, which says little of a loosely held atom. Over all the modes, most of which carry little heat, the phonons' widths are on average 2.4% of their frequencies, and would be 0.9% without four-phonon scattering. Four-phonon collisions make 28% of the scattering of those that carry the heat.", "Half of the heat is carried by phonons below 35 cm⁻¹, and nine tenths below 78, in a spectrum that reaches 304 and whose widest gap runs from 147 to 236. Half is carried by free paths of over 43 nm, in modes that hold 1.3% of the heat capacity. Half is carried by phonons that are faster than 2.0 km/s, and half by those that live longer than 22 ps. These medians follow whichever modes still carry the heat, so more scattering can raise them.", "By frequency, 24% of the heat is carried below 20 cm⁻¹, and from there, in steps of 10 cm⁻¹, the shares are 18, 14, 12, 9, 8, 6, 3 and 2%, with 4% above 100. By branch, counted from the lowest at each wavevector, the first 6 carry 18, 24, 21, 8, 6 and 5%, and the other 18 together 18%.", "These are the 8 modes with the largest shares of the heat on this mesh of 1,445 wavevectors, each with its number of equivalent wavevectors, its frequency, speed and lifetime, and their joint share: branch 3 at q = (1/17, 0, 0), ×4, 18 cm⁻¹, 4.1 km/s, 180 ps, 5.5%; branch 3 at q = (1/17, 0, 1/5), ×8, 29 cm⁻¹, 4.2 km/s, 48 ps, 3.0%; branch 2 at q = (1/17, 0, 0), ×4, 11 cm⁻¹, 2.4 km/s, 270 ps, 2.8%; branch 2 at q = (1/17, 0, 1/5), ×8, 14 cm⁻¹, 2.0 km/s, 140 ps, 2.1%; branch 2 at q = (2/17, 1/17, 1/5), ×16, 24 cm⁻¹, 2.6 km/s, 52 ps, 1.8%; branch 2 at q = (0, 0, 1/5), ×2, 12 cm⁻¹, 2.2 km/s, 300 ps, 1.7%; branch 1 at q = (0, 0, 1/5), ×2, 12 cm⁻¹, 2.2 km/s, 300 ps, 1.7%; branch 1 at q = (1/17, 0, 1/5), ×8, 12 cm⁻¹, 2.0 km/s, 120 ps, 1.7%. The modes nearest Γ also stand for the longer waves that the mesh misses, so their shares, and those of the lowest frequencies, depend on the mesh. The four-phonon rates are sampled at random, so the lifetime and share of a mode that is scattered mostly that way can be far off.", "It would be 44% higher without four-phonon scattering, 2% higher with one isotope of each element, and 1% lower by relaxation times, which treat every collision as resisting the flow. Tunnelling between modes gives 3% of it, or 0.11 W/(m K), which is left out of the shares of the heat above. Our own correction for the longest sound waves, which phono3py's mesh samples poorly, gives 11% of the conductivity. In grains of 100 nm, whose walls scatter every phonon, it is 2.60 W/(m K), or 60% as much. Of the heat in those grains, tunnelling aside, half is carried below 48 cm⁻¹ and nine tenths below 88, and the lowest three branches carry 46%. With the bulk crystal's tunnelling, the conductivity within such a grain is 2.88 W/(m K) along a, 2.88 along b and 2.02 along c. Tunnelling isn't calculated again for the mean values without four-phonon scattering, with one isotope of each element and in grains, but is held at 0.11 W/(m K).", "By the fitted force constants, the lowest optical mode at Γ is 46 cm⁻¹, moving the atoms mostly perpendicular to c, with 75% of its kinetic energy on Te (50% on Te2 and 24% on Te1) and 17% on Mg; and the lowest mode of the waves that double the cell, at Z, is 28 cm⁻¹, moving the atoms mostly perpendicular to c, with 59% of its kinetic energy on Te (56% on Te2), 23% on Se and 18% on Mg (15% on Mg2). Under 40 cm⁻¹ the fit can be off by tens of cm⁻¹, and can hide a weak instability.", "A separate calculation of its harmonic spectrum, by frozen waves, found no imaginary mode at its own wavevectors."]}, "run_times": {"this_property": ["Drawing of randomly displaced supercells: 1 s on 4 vCPUs (Intel Xeon).", "r²SCAN+rVV10 single point, 144 runs: from 7 s (24 atoms, 12 k-points) to 27 s (40 atoms, 18 k-points) on 16 vCPUs (AMD EPYC), summing to 32 min.", "r²SCAN DFPT permittivity and Born charges with their ground state (8 atoms, 72 k-points, further k-points of its own for the field's response): 16 s on 16 vCPUs (AMD EPYC).", "phono3py and FourPhonon, phonon Boltzmann transport with three-phonon scattering and randomly sampled four-phonon processes, after a fit of force constants to given forces (8 atoms, 1,445 three-phonon q-points): 2.8 min on 16 vCPUs (Intel Xeon).", "Together these used 9.3 vCPU-hours."]}}